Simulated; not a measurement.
{"formula": "NaSb5O8", "space_group": "P-1", "property": "electric field gradients and quadrupole couplings", "method": {"name": "r²SCAN", "program": "dft", "known_error": "In our tests on 74 crystals, 83 quadrupole couplings of various elements lay typically 10% from the measured ones, and within 25% four times in five, though small ones can be far off."}, "notes": ["The gradients are for atoms at rest. Vzz is the tensor's principal value of largest size. A coupling is the size of eQVzz/h, for the isotope's tabulated quadrupole moment Q (Stone, IAEA, INDC(NDS)-0833, 2021). A site's number counts its element's sites in the structure's order.", "Spin–orbit coupling is left out, which can move the gradients at and beside Sb. In our tests it moved some heavy elements' by next to nothing, and Bi's in Bi₂Se₃ by over half.", "The remaining notes are on the crystal's structure and ground state.", "The gap in r²SCAN is typically 20 to 30% too narrow, by our tests."], "caution": "Some of these results are doubtful; see the notes after them.", "structure": {"cell": {"a": 7.274, "b": 7.371, "c": 9.759, "alpha": 74.65, "beta": 73.89, "gamma": 86.58}, "sites": [["Na", "2i", 0.2447, 0.4378, 0.4645], ["Sb", "2i", 0.0369, 0.3949, 0.1645], ["Sb", "2i", 0.0366, 0.8184, 0.2261], ["Sb", "2i", 0.2425, 0.9401, 0.474], ["Sb", "2i", 0.3998, 0.2394, 0.8259], ["Sb", "2i", 0.4784, 0.6949, 0.8401], ["O", "2i", 0.0055, 0.8888, 0.4214], ["O", "2i", 0.041, 0.5485, 0.3167], ["O", "2i", 0.0529, 0.3618, 0.9383], ["O", "2i", 0.2525, 0.1912, 0.6986], ["O", "2i", 0.3091, 0.1898, 0.3365], ["O", "2i", 0.3217, 0.4537, 0.0749], ["O", "2i", 0.3541, 0.7986, 0.3143], ["O", "2i", 0.4387, 0.5142, 0.7337]], "relaxed_in": "r²SCAN", "starting_structure": "a measured one from the Crystallography Open Database"}, "values": {"sites": {"Na": {"Vzz_1e21_V_per_m2": 0.86, "asymmetry": 0.56, "isotope": "23Na", "quadrupole_coupling_size_MHz": 2.16, "highest_NQR_line_MHz": 1.13}, "Sb1": {"Vzz_1e21_V_per_m2": -38.6, "asymmetry": 0.05, "Vzz_axis": "at 36° to its shortest bond (to O)", "isotope": "121Sb", "quadrupole_coupling_size_MHz": 507, "highest_NQR_line_MHz": 152}, "Sb2": {"Vzz_1e21_V_per_m2": -42.1, "asymmetry": 0.3, "Vzz_axis": "at 37° to its shortest bond (to O)", "isotope": "121Sb", "quadrupole_coupling_size_MHz": 552, "highest_NQR_line_MHz": 163}, "Sb3": {"Vzz_1e21_V_per_m2": -35.4, "asymmetry": 0.24, "Vzz_axis": "at 52° to its shortest bond (to O)", "isotope": "121Sb", "quadrupole_coupling_size_MHz": 465, "highest_NQR_line_MHz": 138}, "Sb4": {"Vzz_1e21_V_per_m2": -35.9, "asymmetry": 0.21, "Vzz_axis": "at 50° to its shortest bond (to O)", "isotope": "121Sb", "quadrupole_coupling_size_MHz": 471, "highest_NQR_line_MHz": 140}, "Sb5": {"Vzz_1e21_V_per_m2": -37.5, "asymmetry": 0.21, "Vzz_axis": "at 51° to its shortest bond (to O)", "isotope": "121Sb", "quadrupole_coupling_size_MHz": 492, "highest_NQR_line_MHz": 146}, "O1": {"Vzz_1e21_V_per_m2": -7.38, "asymmetry": 0.79, "isotope": "17O", "quadrupole_coupling_size_MHz": 4.57, "highest_NQR_line_MHz": 1.25}, "O2": {"Vzz_1e21_V_per_m2": 8.41, "asymmetry": 0.78, "isotope": "17O", "quadrupole_coupling_size_MHz": 5.2, "highest_NQR_line_MHz": 1.43}, "O3": {"Vzz_1e21_V_per_m2": 6.13, "asymmetry": 0.7, "isotope": "17O", "quadrupole_coupling_size_MHz": 3.8, "highest_NQR_line_MHz": 1.06}, "O4": {"Vzz_1e21_V_per_m2": 7.88, "asymmetry": 0.85, "isotope": "17O", "quadrupole_coupling_size_MHz": 4.88, "highest_NQR_line_MHz": 1.32}, "O5": {"Vzz_1e21_V_per_m2": 9.6, "asymmetry": 0.29, "isotope": "17O", "quadrupole_coupling_size_MHz": 5.94, "highest_NQR_line_MHz": 1.75}, "O6": {"Vzz_1e21_V_per_m2": -8.68, "asymmetry": 0.92, "isotope": "17O", "quadrupole_coupling_size_MHz": 5.37, "highest_NQR_line_MHz": 1.44}, "O7": {"Vzz_1e21_V_per_m2": 8.28, "asymmetry": 0.46, "isotope": "17O", "quadrupole_coupling_size_MHz": 5.13, "highest_NQR_line_MHz": 1.48}, "O8": {"Vzz_1e21_V_per_m2": 9.02, "asymmetry": 0.88, "isotope": "17O", "quadrupole_coupling_size_MHz": 5.58, "highest_NQR_line_MHz": 1.51}}}, "ground_state": {"method": "r²SCAN", "program": "dft", "energy_above_hull_meV_per_atom": 0, "magnetic_order": "none"}, "notes_on_the_results": {"notes": ["By Löwdin's projections, Sb1's p orbital along the axis of Vzz holds 0.89 electrons, and the two across it 0.54 each on average; Sb2's p orbital along the axis of Vzz holds 0.90 electrons, and the two across it 0.53 each on average; Sb5's p orbital along the axis of Vzz holds 0.89 electrons, and the two across it 0.54 each on average. These counts move charge from anions to cations, so they compare only between sites with like neighbours, and to about 0.03 electron. In our tests such counts followed large changes of a gradient, but not always those of about 10%.", "Where the asymmetry is near 1, Vzz's sign and axis say little."]}, "run_times": {"this_property": ["r²SCAN single point with electric field gradients (28 atoms, 100 k-points): 24 s on 16 vCPUs (AMD EPYC).", "r²SCAN single point (28 atoms, 100 k-points): 38 s on 16 vCPUs (AMD EPYC).", "Together these used 17 vCPU-minutes."]}}